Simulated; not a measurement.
{"formula": "Sr12P5N2", "space_group": "C2/m", "property": "relaxed structure and formation energy", "method": {"name": "r²SCAN+rVV10", "program": "dft"}, "notes": ["A learned potential took the relaxation's first steps, and DFT finished it. No distortion of lower symmetry was looked for, except any that an order of spins or orbitals brings, so the crystal may be unstable against one.", "The hull is built from a list of measured and predicted phases of these elements, in the same method. Most of those were relaxed by a learned potential and then loosely by DFT, which in a few left the potential's cell as it was.", "The states at the Fermi level are averaged over about 0.1 eV.", "A label such as Sr1 counts that element's sites, in the structure's order.", "The formation energy is relative to fcc Sr (ferromagnetic in r²SCAN+rVV10, unlike the real metal; the moments lower that metal by about 8 meV per Sr atom), black P (measured enthalpies usually start from red P or else from white P, which lies higher) and N₂ molecules.", "Our list of phases has no other structure of this formula, so none was compared.", "r²SCAN+rVV10 can give a metal moments that are too large, or that the real one lacks, and can choose the wrong order."], "caution": "Some of these results are doubtful; see the notes after them.", "structure": {"cell": {"a": 16.707, "b": 7.734, "c": 9.554, "beta": 106.54}, "sites": [["Sr", "4i", 0.0046, 0, 0.3206], ["Sr", "4i", 0.4991, 0, 0.3115], ["Sr", "8j", 0.1499, 0.251, 0.0717], ["Sr", "8j", 0.1642, 0.2592, 0.5851], ["P", "2a", 0, 0, 0], ["P", "4i", 0.3067, 0, 0.1506], ["P", "4i", 0.314, 0, 0.6606], ["N", "4h", 0, 0.2472, 0.5]], "relaxed_in": "r²SCAN+rVV10", "before_relaxation": {"source": "a calculated one from the Alexandria database", "space_group": "C2/m", "cell": {"a": 16.809, "b": 7.806, "c": 9.613, "beta": 106.54}, "sites": [["Sr", "4i", 0.0046, 0, 0.3202], ["Sr", "4i", 0.4994, 0, 0.3113], ["Sr", "8j", 0.1495, 0.2511, 0.0714], ["Sr", "8j", 0.1645, 0.2604, 0.5857], ["P", "2a", 0, 0, 0], ["P", "4i", 0.3068, 0, 0.1502], ["P", "4i", 0.3135, 0, 0.6608], ["N", "4h", 0, 0.2461, 0.5]]}}, "values": {"formation_energy_eV_per_atom": -1.025, "energy_above_hull_meV_per_atom": 57, "cohesive_energy_eV_per_atom": 3.69, "band_gap_eV": 0.0, "states_at_fermi_level_per_eV_per_atom": 0.19, "unenhanced_sommerfeld_coefficient_mJ_per_K2_per_mol_of_atoms": 0.45, "density_g_per_cm3": 3.46, "volume_Å3_per_atom": 31.14, "magnetic_order": "ferromagnetic", "kind_of_order_is_decided_in_this_method": false, "net_moment_μB_per_formula_unit": 2.81, "dimensions_of_bonding": 3, "is_polar": false, "nearest_neighbours_Å": {"Sr–N": 2.58, "Sr–P": 3.04}, "neighbours": {"Sr1": "2 N at 2.58 Å (95° apart) and 1 P at 3.04 Å [SrN₂P, flat, with angles of 95 and 132°]", "Sr2": "2 N at 2.66 Å (95° apart) and 2 P at 3.06 and 3.14 Å [SrN₂P₂, with angles of 95, 98 and 157°]", "Sr3": "4 P at 3.09 to 3.18 Å [SrP₄, with angles of 99 to 125°]", "Sr4": "1 N at 2.63 Å and 3 P (1 at 3.06, 1 at 3.10 and 1 at 3.13 Å) [SrNP₃, with angles of 97 to 138°]", "P1": "6 Sr (2 at 3.04 and 4 at 3.09 Å)", "P2 and P3": "7 Sr at 3.06 to 3.18 Å", "N": "6 Sr (2 at 2.58, 2 at 2.63 and 2 at 2.66 Å)"}, "shortest_distances_of_other_pairs_Å": {"Sr–Sr": 3.48}, "lowest_mixture_of_other_formulas": [{"formula": "Sr5P3", "space_group": "P6_3/mcm", "share_of_atoms": 0.632, "formation_energy_eV_per_atom": -1.217, "structure_is_by_analogy": true}, {"formula": "Sr2N", "space_group": "R-3m", "share_of_atoms": 0.237, "formation_energy_eV_per_atom": -0.724, "structure_is_from": "the Materials Project"}, {"formula": "Sr3PN", "space_group": "Pnma", "share_of_atoms": 0.132, "formation_energy_eV_per_atom": -1.081, "structure_is_from": "our own calculations"}], "energy_above_that_mixture_meV_per_atom": 57}, "notes_on_the_results": {"notes": ["Through its 1 to 4 P and 0 to 2 N, each Sr shares edges with 1 to 5 Sr, and corners with 12 to 15 Sr (Sr–N/P–Sr 80 to 180°).", "The relaxed crystal is itself among the listed phases, one from Alexandria.", "The magnetic order is undecided, since a rougher run with opposed spins, which are slight within the atomic spheres, ended near or below parallel spins and wasn't followed up.", "It has no gap, as the valence and conduction bands overlap, by at least 0.60 eV."], "on_the_method": {"known_error": "On compounds with a large volume per atom in our tests, it missed measured formation enthalpies by 0.06 eV per atom and volumes by 1.7% on average. Its competing phases and elements may have used any of our builds. Put on one zero, their energies agreed within 0.13 meV per atom in nine of ten, but about one magnetic run in fifty ended in another state."}}, "run_times": {"relaxation_and_ground_state": ["The learned potential PET-MAD, first guess at the structure, which DFT may not use (19 atoms): 14 s on 4 vCPUs (AMD EPYC).", "r²SCAN+rVV10 single point, 12 runs: from 9 s (19 atoms, 3×3×3 k-mesh, spin-polarised) to 36 s (19 atoms, 180 k-points, spin-polarised) on 16 vCPUs (AMD EPYC), summing to 4.0 min.", "r²SCAN+rVV10 relaxation, 2 runs (19 atoms, 72 k-points, 5 steps): 27 s and 45 s (spin-polarised) on 16 vCPUs (AMD EPYC).", "r²SCAN+rVV10 single point with band energies, 2 runs (19 atoms, 180 k-points, spin-polarised): 37 s (bands at 22 k-points) and 93 s (bands at 148 k-points) on 16 vCPUs (AMD EPYC).", "Together these used 2.0 vCPU-hours."]}}